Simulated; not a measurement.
{"formula": "GaGeSb", "space_group": "P-3m1", "property": "Seebeck coefficient against doping and temperature", "of": {"carriers": "electrons"}, "method": {"name": "Boltzmann equation at a constant relaxation time, on r²SCAN's bands with spin–orbit coupling and without rVV10", "program": "The DFT code and BoltzTraP2 26.3.1", "known_error": "In our tests on six undoped semimetals at 300 K, it had the wrong sign in four, and missed the measured coefficients by 9 to 177 μV/K. In later tests with the DFT code on ScAs and WSi₂, whose bands overlap by over 1 eV, it had the right signs, and missed their small coefficients by up to 7 μV/K. Our only test on a doped crystal whose bands overlap by over 0.1 eV in r²SCAN was Cu₃SbSe₄, which is really a semiconductor, and there it missed measured coefficients by up to 340 μV/K. Our checks add no k-points between the lines that a note describes, so a value can occasionally be off by several times what they show, above all where many bands cross near an edge, as in a supercell."}, "notes": ["Each mass is that of one parabolic band with as many electrons and the same conductivity or Seebeck coefficient. Those are of the electrons alone, and count the undoped crystal's own among them.", "The values without an axis are for grains of all orientations side by side.", "While one sign of carrier conducts, the coefficient depends on how the relaxation time changes with energy, and not on its length. The second set of values has scattering in proportion to the density of states, which in doped crystals missed measurements by more, nearly always falling short, and sometimes had the wrong sign. Among undoped semimetals it had the measured sign in CoSi, NbP, NbAs, TaAs and ScAs, but on r²SCAN's bands not in Fe₂VAl.", "Doping only moves the Fermi level in the static crystal's bands, which is crude at 10²¹ per cm³. Phonon drag and polarons are left out, and whether the crystal can be so doped or so heated isn't calculated."], "caution": "Some of these results are doubtful; see the notes after them.", "values": {"net_doping_per_cm3": [1e+18, 1e+19, 1e+20, 1e+21], "seebeck_coefficient_microvolt_per_K": {"300 K": [1, -2, -22, -20], "600 K": [0, -2, -26, -41], "900 K": [-1, -4, -29, -62]}, "seebeck_coefficient_with_scattering_by_density_of_states_microvolt_per_K": {"300 K": [-25, -28, -38, 8], "600 K": [-45, -47, -57, 12], "900 K": [-52, -53, -56, 11]}, "seebeck_coefficient_by_axis_microvolt_per_K": {"a": {"300 K": [-15, -17, -33, -20], "600 K": [-21, -24, -42, -42], "900 K": [-24, -26, -45, -61]}, "c": {"300 K": [63, 65, 81, -19], "600 K": [101, 103, 109, -41], "900 K": [114, 114, 93, -64]}}, "conductivity_over_relaxation_time_1e18_per_ohm_m_s": {"300 K": [19, 19, 21, 95], "600 K": [22, 22, 24, 93], "900 K": [26, 26, 27, 91]}, "conductivity_over_relaxation_time_by_axis_1e18_per_ohm_m_s": {"a": {"300 K": [23, 23, 28, 120], "600 K": [27, 28, 32, 120], "900 K": [33, 33, 36, 120]}, "c": {"300 K": [11, 11, 6.1, 45], "600 K": [12, 11, 7.4, 43], "900 K": [13, 13, 9.7, 39]}}, "undoped_seebeck_coefficient_microvolt_per_K": {"300 K": 1, "600 K": 0, "900 K": -1}, "undoped_seebeck_coefficient_with_scattering_by_density_of_states_microvolt_per_K": {"300 K": -25, "600 K": -45, "900 K": -52}, "undoped_seebeck_coefficient_by_axis_microvolt_per_K": {"a": {"300 K": -15, "600 K": -21, "900 K": -23}, "c": {"300 K": 63, "600 K": 101, "900 K": 114}}, "undoped_conductivity_over_relaxation_time_1e18_per_ohm_m_s": {"300 K": 19, "600 K": 22, "900 K": 26}, "undoped_conductivity_over_relaxation_time_by_axis_1e18_per_ohm_m_s": {"a": {"300 K": 23, "600 K": 27, "900 K": 33}, "c": {"300 K": 11, "600 K": 12, "900 K": 13}}, "undoped_carriers_of_each_sign_per_cm3": {"300 K": 7e+19, "600 K": 9e+19, "900 K": 1.2e+20}, "fermi_level_above_the_conduction_band_bottom_eV": {"300 K": [0.18, 0.19, 0.24, 0.72], "600 K": [0.19, 0.19, 0.25, 0.7], "900 K": [0.2, 0.21, 0.26, 0.68]}, "conductivity_mass_in_electron_masses": {"300 K": [0.17, 0.17, 0.19, 0.3], "600 K": [0.19, 0.19, 0.21, 0.3], "900 K": [0.21, 0.21, 0.22, 0.31]}, "seebeck_mass_in_electron_masses": {"300 K": [0.36, 0.37, 0.4, 0.66], "600 K": [0.36, 0.36, 0.37, 0.7], "900 K": [0.37, 0.37, 0.38, 0.7]}, "highest_power_factor_over_relaxation_time_1e10_W_per_m_K2_s": {"300 K": 3.9, "600 K": 16, "900 K": 34}, "doping_at_that_power_factor_per_cm3": {"300 K": 6e+20, "600 K": 1e+21, "900 K": 1e+21}, "seebeck_coefficient_at_that_power_factor_microvolt_per_K": {"300 K": -25, "600 K": -41, "900 K": -62}, "overlap_of_these_bands_eV": 0.35}, "structure": {"cell": {"a": 4.217, "c": 10.378}, "sites": [["Ga", "2c", 0, 0, 0.1177], ["Ge", "2d", "1/3", "2/3", 0.465], ["Sb", "2d", "1/3", "2/3", 0.2107]], "relaxed_in": "r²SCAN+rVV10", "starting_structure": "a calculated one from the Alexandria database"}, "ground_state": {"method": "r²SCAN+rVV10", "program": "dft", "energy_above_hull_meV_per_atom": 83, "magnetic_order": "none"}, "notes_on_the_results": {"notes": ["The undoped crystal's own electrons and holes change the coefficient by 10 μV/K or more up to 10²⁰ per cm³ at 300 K, up to 10²⁰ at 600 K and up to 10²⁰ at 900 K, and the second set's often at heavier doping and lower temperature too. Those values, of which some even have their sign reversed, hang on the overlap, and on giving electrons and holes the same relaxation time. r²SCAN can close a real gap.", "The bands have an overlap of 0.35 eV, against an overlap of 0.36 eV without spin–orbit coupling. A narrow gap or an overlap can change much with the method, and these results with it.", "Within 0.3 eV of their bottom, the conduction bands have minima at a point near k = (0.03, 0, 0.5) (one valley). Here k is in the reciprocal axes of the conventional cell. Valleys with a barrier of under 15 meV between them count as one. Where two bands cross, the interpolation can make the crossing look like a valley.", "The sums count the calculated bands' states within 1.2 eV of the band edges, with BoltzTraP2's limit on the Fermi function's argument (fd._FD_XMAX) set to 60. For the second set, our script finds the mean squared velocity at each energy in bins of 0.005 meV, on up to eight randomly shifted k-meshes.", "BoltzTraP2 interpolated the bands from 1,529 k-points that symmetry leaves distinct, and misses further points near the edges by about 1 meV. The crystal's lattice planes lie up to 10.4 Å apart, so each k-point near a band edge was put on a line of 12 across the zone, at right angles to those planes. As a check, the sums were repeated with lines of half as many, and with a Fourier series that is smoother from one line to the next, and on a coarser mesh of the interpolated bands, each time with other random shifts. That changes the given tables of Seebeck coefficients and conductivities by 1% or less, with a coefficient's size taken as at least 86 μV/K and at most 500.", "If the real crystal has a gap, even HSE06 may leave it too narrow or closed, since the structure was relaxed without one, which can move the bonds that set it.", "The undoped values hang on the overlap, and the coefficient above all on the assumption that electrons and holes have the same relaxation time. At 300 K the two sets disagree even in its sign, so the bands alone don't settle it.", "The highest power factor is sought among the dopings of 10¹⁷ to 10²¹ per cm³ that give the coefficient the carriers' own sign, and leave the Fermi level within 0.5 eV of the overlap. At 600 and 900 K it is still rising at one of those limits. At 300, 600 and 900 K its coefficient is under 100 μV/K in size, so the carriers' own conduction of heat would leave a poor thermoelectric."]}, "run_times": {"this_property": ["r²SCAN single point, 2 runs (6 atoms): 6 s (72 k-points) and 11 s (576 k-points) on 4 vCPUs (AMD EPYC).", "r²SCAN single point with band energies, 2 runs (6 atoms, 400 k-points): 7 s (bands at 192 k-points) and 8 s (bands at 449 k-points) on 16 vCPUs (AMD EPYC).", "r²SCAN single point with band energies, 2 runs (6 atoms, 400 k-points): 9 s (bands at 25 k-points) and 9 s (bands at 11 k-points) on 4 vCPUs (AMD EPYC).", "r²SCAN+SOC single point with band energies, 4 runs (6 atoms, 400 k-points): from 13 s (bands at 31 k-points) to 29 s (bands at 261 k-points) on 16 vCPUs (AMD EPYC), summing to 88 s.", "r²SCAN+SOC single point with band energies, 4 runs (6 atoms, 400 k-points, bands at 228 k-points): 77 s to 1.8 min each on 4 vCPUs (Intel Xeon), summing to 5.8 min.", "BoltzTraP2, band interpolation and Boltzmann transport, 4 runs (6 atoms, 7 bands): from 36 s to 81 s (both of those: 1,529 irreducible k-points) on 4 vCPUs (AMD EPYC), summing to 3.8 min.", "BoltzTraP2, band interpolation and search for valleys (6 atoms, 7 bands, 623 irreducible k-points): 16 s on 4 vCPUs (AMD EPYC).", "Together these used 69 vCPU-minutes."]}}